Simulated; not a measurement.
{"formula": "Tl3YPu2Te6", "space_group": "C2/m", "property": "magnetic ground state among collinear orders", "method": {"name": "r²SCAN+rVV10", "program": "dft", "known_error": "On compounds of Ce, Yb and the actinides in our tests, it told rightly whether a magnet has a net moment or is an antiferromagnet in 29 of 41, and gave moments to 30 of 43 that have no magnetic order."}, "notes": ["The moments are spins alone, and a site's is that within a sphere whose radius is about 0.4 of its atom's shortest bond.", "A label such as Te2 counts that element's sites, in the structure's order.", "The values with spin–orbit coupling rest on a further run, with no atom moved and the spins started along c. All the others leave it out. A small change in an actinide's spin doesn't show that the coupling matters little.", "A partly filled 5f shell has several states in r²SCAN, and a calculation can end in one that is up to 0.1 eV per atom above the lowest, with another gap and another ranking of the magnetic orders.", "The moments on plutonium are the spins alone, without the orbital moment, which opposes the spin and is usually as large or larger. The real moments on plutonium, and their order, may be quite different, or they may vanish. With five 5f electrons plutonium's real moment is about 1 μB at most, and with six it is zero, so a larger spin here doesn't mean a larger real moment.", "With moments on an open 5f shell, the gap in r²SCAN+rVV10 was typically one to two thirds of HSE06's in our tests, both without spin–orbit coupling, which may narrow them."], "caution": "Some of these results are doubtful; see the notes after them.", "structure": {"cell": {"a": 7.739, "b": 13.554, "c": 8.443, "beta": 108.15}, "sites": [["Tl", "2a", 0, 0, 0], ["Tl", "4g", 0, 0.3314, 0], ["Y", "2d", 0, 0.5, 0.5], ["Pu", "4h", 0, 0.1663, 0.5], ["Te", "4i", 0.2444, 0, 0.7189], ["Te", "8j", 0.2365, 0.3361, 0.7171]], "relaxed_in": "r²SCAN+rVV10", "starting_structure": "a calculated one from the Alexandria database"}, "values": {"magnetic_order": "antiferromagnetic", "kind_of_order_is_decided_in_this_method": true, "net_moment_μB_per_formula_unit": 0.0, "site_moments_μB": {"Pu": [4.98, -4.98], "Te2": [0.05, -0.05]}, "with_spin_orbit": {"sizes_of_spin_moments_μB": {"Pu": 4.79}}, "without_it_on_the_same_k_points": {"sizes_of_spin_moments_μB": {"Pu": 4.98}}, "list_of_orders": [{"order": "the ground state's order (spins opposed in none of the Pu–Pu pairs at 4.48 Å, all at 4.51 Å and all at 8.43 Å)", "energy_meV_per_magnetic_atom": -5.3}, {"order": "spins opposed in none of the Pu–Pu pairs at 4.48 Å, all at 4.51 Å and none at 8.43 Å", "energy_meV_per_magnetic_atom": -3.6}, {"order": "spins opposed in none of the Pu–Pu pairs at 4.48 Å, none at 4.51 Å and all at 8.43 Å", "energy_meV_per_magnetic_atom": -3.5}, {"order": "spins opposed in all of the Pu–Pu pairs at 4.48 Å, none at 4.51 Å and none at 8.43 Å", "energy_meV_per_magnetic_atom": -1.3}, {"order": "parallel spins", "energy_meV_per_magnetic_atom": 0}]}, "ground_state": {"method": "r²SCAN+rVV10", "program": "dft", "energy_above_hull_meV_per_atom": 0}, "notes_on_the_results": {"notes": ["By their coarse meshes of k-points, the list's energies can be several meV off.", "Spins are parallel out to 4.48 Å, and opposed in all of the Pu–Pu pairs at 4.51 Å.", "This is the lowest state found from ten collinear starts. The list's distances and energies, per Pu, are from rougher runs with fewer k-points, on the structure relaxed from parallel spins. With the full k-points, and relaxed only where that promised a gain, this state lies 4.5 meV per Pu below parallel spins. Relaxing this order promised next to no gain, so its structure is the one to which the parallel start relaxed. The list leaves out further states, from −0.2 up.", "The ground state's band edges weren't searched for again with spin–orbit coupling, so its gap with that may be too wide."]}}